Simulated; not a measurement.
{"formula": "Al7BN8", "space_group": "Cm", "property": "infrared spectrum", "method": {"name": "r²SCAN, from the harmonic vibrations at Γ and the Born charges", "program": "dft", "known_error": "In our tests of r²SCAN on 200 measured infrared and Raman lines of 41 crystals, half of the frequencies were within 1.6% and nine in ten within 7%, soft ones worst, but no intensity was compared with a measurement."}, "notes": ["By symmetry, the optical modes are 26A′ + 19A″, seen in both Raman and infrared spectra.", "The lines are at their harmonic, transverse frequencies. Stability away from Γ wasn't calculated. Intensities are areas, averaged over directions and for a mole of the formula as it's written. A relative one has the largest as 100. Brackets give the direction of the field that is absorbed. Only the main shares of the kinetic energy are given. A line with no motion named may still stretch bonds.", "The remaining notes are on the crystal's structure and ground state.", "The gap in r²SCAN is typically 20 to 30% too narrow, by our tests."], "values": {"infrared_active_lines": 45, "strongest_line_cm-1": 732, "its_intensity_km_per_mol": 3012, "total_intensity_km_per_mol": 17753, "highest_polar_longitudinal_frequency_cm-1": 959, "lines": [{"frequency_cm-1": 241, "symmetry": "A″ (∥ b)", "relative_intensity": 0, "raman_active": true, "kinetic_energy": "Al 71%, N 29%"}, {"frequency_cm-1": 252, "symmetry": "A″ (∥ b)", "relative_intensity": 0, "raman_active": true, "kinetic_energy": "Al 72%, N 28%"}, {"frequency_cm-1": 254, "symmetry": "A′ (⊥ b)", "relative_intensity": 0, "raman_active": true, "kinetic_energy": "Al 70%, N 29%"}, {"frequency_cm-1": 271, "symmetry": "A″ (∥ b)", "relative_intensity": 0, "raman_active": true, "kinetic_energy": "Al 73%, N 27%"}, {"frequency_cm-1": 274, "symmetry": "A′ (⊥ b)", "relative_intensity": 0, "raman_active": true, "kinetic_energy": "Al 74%, N 24%"}, {"frequency_cm-1": 283, "symmetry": "A″ (∥ b)", "relative_intensity": 0, "raman_active": true, "kinetic_energy": "Al 75%, N 23%"}, {"frequency_cm-1": 303, "symmetry": "A″ (∥ b)", "relative_intensity": 1, "raman_active": true, "kinetic_energy": "Al 74%, N 24%"}, {"frequency_cm-1": 303, "symmetry": "A′ (⊥ b)", "relative_intensity": 1, "raman_active": true, "kinetic_energy": "Al 74%, N 24%"}, {"frequency_cm-1": 317, "symmetry": "A′ (⊥ b)", "relative_intensity": 0, "raman_active": true, "kinetic_energy": "Al 78%, N 22%"}, {"frequency_cm-1": 319, "symmetry": "A″ (∥ b)", "relative_intensity": 0, "raman_active": true, "kinetic_energy": "Al 75%, N 24%"}, {"frequency_cm-1": 359, "symmetry": "A′ (⊥ b)", "relative_intensity": 0, "raman_active": true, "kinetic_energy": "Al 66%, N 27%"}, {"frequency_cm-1": 377, "symmetry": "A′ (⊥ b)", "relative_intensity": 1, "raman_active": true, "kinetic_energy": "Al 61%, N 32%"}, {"frequency_cm-1": 398, "symmetry": "A″ (∥ b)", "relative_intensity": 0, "raman_active": true, "kinetic_energy": "Al 65%, N 23%"}, {"frequency_cm-1": 424, "symmetry": "A″ (∥ b)", "relative_intensity": 30, "raman_active": true, "kinetic_energy": "N 55%, B 33%", "motion": "stretches B–N antisymmetrically"}, {"frequency_cm-1": 449, "symmetry": "A′ (⊥ b)", "relative_intensity": 5, "raman_active": true, "kinetic_energy": "Al 72%, N 18%"}, {"frequency_cm-1": 478, "symmetry": "A′ (⊥ b)", "relative_intensity": 30, "raman_active": true, "kinetic_energy": "N 53%, B 31%, Al 17%", "motion": "stretches B–N antisymmetrically"}, {"frequency_cm-1": 535, "symmetry": "A′ (⊥ b)", "relative_intensity": 9, "raman_active": true, "kinetic_energy": "Al 69%, N 29%"}, {"frequency_cm-1": 558, "symmetry": "A′ (⊥ b)", "relative_intensity": 15, "raman_active": true, "kinetic_energy": "Al 60%, N 33%"}, {"frequency_cm-1": 569, "symmetry": "A′ (⊥ b)", "relative_intensity": 32, "raman_active": true, "kinetic_energy": "Al 49%, N 40%"}, {"frequency_cm-1": 592, "symmetry": "A′ (⊥ b)", "relative_intensity": 49, "raman_active": true, "kinetic_energy": "Al 55%, N 33%", "motion": "stretches Al–N"}, {"frequency_cm-1": 592, "symmetry": "A″ (∥ b)", "relative_intensity": 27, "raman_active": true, "kinetic_energy": "Al 51%, N 43%", "motion": "stretches Al–N"}, {"frequency_cm-1": 605, "symmetry": "A″ (∥ b)", "relative_intensity": 6, "raman_active": true, "kinetic_energy": "Al 70%, N 26%"}, {"frequency_cm-1": 607, "symmetry": "A′ (⊥ b)", "relative_intensity": 0, "raman_active": true, "kinetic_energy": "Al 83%, N 17%"}, {"frequency_cm-1": 630, "symmetry": "A″ (∥ b)", "relative_intensity": 0, "raman_active": true, "kinetic_energy": "N 80%, Al 20%", "motion": "turns BN₄ groups"}, {"frequency_cm-1": 644, "symmetry": "A′ (⊥ b)", "relative_intensity": 6, "raman_active": true, "kinetic_energy": "N 72%, Al 25%", "motion": "stretches Al–N"}, {"frequency_cm-1": 657, "symmetry": "A′ (⊥ b)", "relative_intensity": 5, "raman_active": true, "kinetic_energy": "N 50%, Al 41%"}, {"frequency_cm-1": 667, "symmetry": "A″ (∥ b)", "relative_intensity": 0, "raman_active": true, "kinetic_energy": "N 65%, Al 35%", "motion": "stretches Al–N"}, {"frequency_cm-1": 671, "symmetry": "A′ (⊥ b)", "relative_intensity": 53, "raman_active": true, "kinetic_energy": "N 70%, Al 26%", "motion": "stretches Al–N"}, {"frequency_cm-1": 676, "symmetry": "A″ (∥ b)", "relative_intensity": 0, "raman_active": true, "kinetic_energy": "N 67%, Al 31%", "motion": "stretches Al–N"}, {"frequency_cm-1": 687, "symmetry": "A′ (⊥ b)", "relative_intensity": 26, "raman_active": true, "kinetic_energy": "N 70%, Al 26%", "motion": "stretches Al–N"}, {"frequency_cm-1": 701, "symmetry": "A″ (∥ b)", "relative_intensity": 13, "raman_active": true, "kinetic_energy": "N 76%, Al 24%", "motion": "stretches Al–N"}, {"frequency_cm-1": 713, "symmetry": "A′ (⊥ b)", "relative_intensity": 9, "raman_active": true, "kinetic_energy": "N 82%, Al 16%", "motion": "stretches B–N"}, {"frequency_cm-1": 718, "symmetry": "A″ (∥ b)", "relative_intensity": 63, "raman_active": true, "kinetic_energy": "N 70%, Al 30%", "motion": "stretches Al–N"}, {"frequency_cm-1": 732, "symmetry": "A′ (⊥ b)", "relative_intensity": 100, "raman_active": true, "kinetic_energy": "N 66%, Al 23%", "motion": "stretches Al–N"}, {"frequency_cm-1": 738, "symmetry": "A′ (⊥ b)", "relative_intensity": 9, "raman_active": true, "kinetic_energy": "N 73%, Al 25%", "motion": "stretches Al–N"}, {"frequency_cm-1": 740, "symmetry": "A″ (∥ b)", "relative_intensity": 10, "raman_active": true, "kinetic_energy": "N 70%, Al 24%", "motion": "stretches Al–N"}, {"frequency_cm-1": 752, "symmetry": "A′ (⊥ b)", "relative_intensity": 2, "raman_active": true, "kinetic_energy": "N 89%", "motion": "stretches Al–N"}, {"frequency_cm-1": 758, "symmetry": "A″ (∥ b)", "relative_intensity": 35, "raman_active": true, "kinetic_energy": "N 64%, Al 25%", "motion": "stretches Al–N"}, {"frequency_cm-1": 761, "symmetry": "A′ (⊥ b)", "relative_intensity": 31, "raman_active": true, "kinetic_energy": "N 53%, B 28%, Al 20%", "motion": "stretches Al–N"}, {"frequency_cm-1": 771, "symmetry": "A″ (∥ b)", "relative_intensity": 1, "raman_active": true, "kinetic_energy": "N 86%", "motion": "stretches Al–N"}, {"frequency_cm-1": 782, "symmetry": "A′ (⊥ b)", "relative_intensity": 10, "raman_active": true, "kinetic_energy": "N 86%", "motion": "stretches Al–N"}, {"frequency_cm-1": 789, "symmetry": "A′ (⊥ b)", "relative_intensity": 2, "raman_active": true, "kinetic_energy": "N 87%", "motion": "stretches Al–N"}, {"frequency_cm-1": 800, "symmetry": "A″ (∥ b)", "relative_intensity": 0, "raman_active": true, "kinetic_energy": "N 87%", "motion": "stretches Al–N"}, {"frequency_cm-1": 807, "symmetry": "A′ (⊥ b)", "relative_intensity": 0, "raman_active": true, "kinetic_energy": "N 74%, B 19%"}, {"frequency_cm-1": 823, "symmetry": "A′ (⊥ b)", "relative_intensity": 2, "raman_active": true, "kinetic_energy": "N 77%", "motion": "stretches Al–N"}]}, "structure": {"cell": {"a": 9.765, "b": 6.091, "c": 7.182, "beta": 132.7}, "sites": [["Al", "2a", 0, 0, 0], ["Al", "2a", 0.0951, 0, 0.6771], ["Al", "2a", 0.5158, 0, 0.004], ["Al", "4b", 0.2637, 0.2519, 0.5113], ["Al", "4b", 0.3422, 0.2446, 0.1726], ["B", "2a", 0.5887, 0, 0.6741], ["N", "2a", 0.3235, 0, 0.0039], ["N", "2a", 0.4203, 0, 0.6709], ["N", "2a", 0.7938, 0, 0.9766], ["N", "2a", 0.9055, 0, 0.6749], ["N", "4b", 0.0727, 0.2707, 0.5221], ["N", "4b", 0.1504, 0.2458, 0.1743]], "relaxed_in": "r²SCAN", "starting_structure": "an ordered model of a disordered alloy, made by putting other elements into a structure from the Materials Project or the Crystallography Open Database and relaxing it with the learned potential PET-OMat"}, "ground_state": {"method": "r²SCAN", "program": "dft", "energy_above_hull_meV_per_atom": 136, "magnetic_order": "none"}, "notes_on_the_results": {"notes": ["The Born charges, as means over directions and each element's atoms, are 2.58 for Al, 2.46 for B and −2.56 for N."]}, "run_times": {"this_property": ["r²SCAN DFPT Γ-point phonons, permittivity and Born charges with their ground state (16 atoms, 4×4×4 k-mesh, 4×4×4 k-mesh for the density and further k-points of its own for the field's response): 24 s on 16 vCPUs (AMD EPYC)."]}}